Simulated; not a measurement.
{"series": "elimination from an adsorbed fragment, as the site's atoms change (reaction: Si₂H₅* → SiH* + SiH₄(g); crystal: Si; face: (001)-2×1; cover of the other sites: H; site: the two atoms of one dimer)", "what_changes": "the site's atoms", "about": "These values are gathered from the members' own records, and the series may have further members that aren't given here. A pair of members is compared in the methods that have both. The methods disagree on it if two put it in opposite orders, each by more than any stated margin, and it's otherwise too close to tell if one is within that margin. Signs are counted likewise. A percentage is null where the mean size is within the margin. Agreement between methods doesn't show that they're right.", "quantities": [{"quantity": "the barrier from the lowest earlier minimum on the surface to the saddle, in eV", "methods_and_checks": ["Plane-wave PAW DFT on slabs in the DFT code, with no zero-point terms. A learned potential proposed the structures, r²SCAN+rVV10 converged them, and any other method is a single point on those. This sort of step hasn't been checked against measurements. Where 17 of our saddles' energies from the gas were set against experiments, mostly for small molecules on silicon and metals, r²SCAN+rVV10 was off by 0.38 eV on average (70% of their mean size), and too low in 16. On the same structures the error was 0.30 eV (55%) in rev-vdW-DF2, 0.28 eV (51%) in RPBE. RPBE has no dispersion term, so can put a state that dispersion binds, as it does a large adsorbed molecule, far too high. The methods' agreement is therefore also counted without it. A value “on a cluster” is a hybrid's on the slab, corrected to the named method on a cluster that is cut from it, and so isn't independent of that hybrid's."], "members": [{"member": "at the two atoms of one dimer (Ge–Si₂H₅ and Ge–H)", "r²SCAN+rVV10": 1.92, "CCSD(T) on a cluster": 1.98, "HSE06-D3(BJ)": 1.89, "rev-vdW-DF2": 1.71, "RPBE": 1.8, "ωB97M-V": 1.88}, {"member": "at the two atoms of one dimer (Si–Si₂H₅ and Si–H)", "r²SCAN+rVV10": 1.88, "CCSD(T) on a cluster": 1.87, "HSE06-D3(BJ)": 1.79, "rev-vdW-DF2": 1.69, "RPBE": 1.95, "ωB97M-V": 1.74}], "agreement": {"margin": 0.03, "all methods but CCSD(T) on a cluster and RPBE": {"on_each_member's_sign": {"agree": 2, "disagree": 0}, "on_each_pair's_order": {"agree": 0, "disagree": 0, "too_close_to_tell": 1}}, "all methods": {"on_each_member's_sign": {"agree": 2, "disagree": 0}, "on_each_pair's_order": {"agree": 0, "disagree": 1}}, "HSE06-D3(BJ) against r²SCAN+rVV10": {"on_each_member's_sign": {"agree": 2, "disagree": 0}, "on_each_pair's_order": {"agree": 1, "disagree": 0}, "mean_difference": -0.06, "mean_absolute_difference_as_percent_of_the_mean_size": 3.2, "mean_absolute_difference_in_changes_between_members_as_percent_of_their_mean_size": 150.0}, "rev-vdW-DF2 against r²SCAN+rVV10": {"on_each_member's_sign": {"agree": 2, "disagree": 0}, "on_each_pair's_order": {"agree": 0, "disagree": 0, "too_close_to_tell": 1}, "mean_difference": -0.2, "mean_absolute_difference_as_percent_of_the_mean_size": 10.5, "mean_absolute_difference_in_changes_between_members_as_percent_of_their_mean_size": 50.0}, "ωB97M-V against r²SCAN+rVV10": {"on_each_member's_sign": {"agree": 2, "disagree": 0}, "on_each_pair's_order": {"agree": 1, "disagree": 0}, "mean_difference": -0.09, "mean_absolute_difference_as_percent_of_the_mean_size": 4.7, "mean_absolute_difference_in_changes_between_members_as_percent_of_their_mean_size": 250.0}, "CCSD(T) on a cluster against r²SCAN+rVV10": {"on_each_member's_sign": {"agree": 2, "disagree": 0}, "on_each_pair's_order": {"agree": 1, "disagree": 0}, "mean_difference": 0.025, "mean_absolute_difference_as_percent_of_the_mean_size": 1.8, "mean_absolute_difference_in_changes_between_members_as_percent_of_their_mean_size": 175.0}, "RPBE against r²SCAN+rVV10": {"on_each_member's_sign": {"agree": 2, "disagree": 0}, "on_each_pair's_order": {"agree": 0, "disagree": 1}, "mean_difference": -0.025, "mean_absolute_difference_as_percent_of_the_mean_size": 5.0, "mean_absolute_difference_in_changes_between_members_as_percent_of_their_mean_size": 475.0}}}, {"quantity": "the largest rise on the whole way from the reactants to the products, any desorption included, in eV", "methods_and_checks": ["Plane-wave PAW DFT on slabs in the DFT code, with no zero-point terms. A learned potential proposed the structures, r²SCAN+rVV10 converged them, and any other method is a single point on those. This sort of step hasn't been checked against measurements. Where 17 of our saddles' energies from the gas were set against experiments, mostly for small molecules on silicon and metals, r²SCAN+rVV10 was off by 0.38 eV on average (70% of their mean size), and too low in 16. On the same structures the error was 0.30 eV (55%) in rev-vdW-DF2, 0.28 eV (51%) in RPBE. RPBE has no dispersion term, so can put a state that dispersion binds, as it does a large adsorbed molecule, far too high. The methods' agreement is therefore also counted without it. A value “on a cluster” is a hybrid's on the slab, corrected to the named method on a cluster that is cut from it, and so isn't independent of that hybrid's."], "members": [{"member": "at the two atoms of one dimer (Ge–Si₂H₅ and Ge–H)", "r²SCAN+rVV10": 2.04, "CCSD(T) on a cluster": 2.11, "HSE06-D3(BJ)": 2.1, "rev-vdW-DF2": 1.84, "RPBE": 1.8, "ωB97M-V": 2.05}, {"member": "at the two atoms of one dimer (Si–Si₂H₅ and Si–H)", "r²SCAN+rVV10": 2.06, "CCSD(T) on a cluster": 2.09, "HSE06-D3(BJ)": 2.08, "rev-vdW-DF2": 1.88, "RPBE": 1.98, "ωB97M-V": 2.01}], "agreement": {"margin": 0.03, "all methods but CCSD(T) on a cluster and RPBE": {"on_each_member's_sign": {"agree": 2, "disagree": 0}, "on_each_pair's_order": {"agree": 0, "disagree": 1}}, "all methods": {"on_each_member's_sign": {"agree": 2, "disagree": 0}, "on_each_pair's_order": {"agree": 0, "disagree": 1}}, "HSE06-D3(BJ) against r²SCAN+rVV10": {"on_each_member's_sign": {"agree": 2, "disagree": 0}, "on_each_pair's_order": {"agree": 0, "disagree": 0, "too_close_to_tell": 1}, "mean_difference": 0.04, "mean_absolute_difference_as_percent_of_the_mean_size": 2.0, "mean_absolute_difference_in_changes_between_members_as_percent_of_their_mean_size": null}, "rev-vdW-DF2 against r²SCAN+rVV10": {"on_each_member's_sign": {"agree": 2, "disagree": 0}, "on_each_pair's_order": {"agree": 0, "disagree": 0, "too_close_to_tell": 1}, "mean_difference": -0.19, "mean_absolute_difference_as_percent_of_the_mean_size": 9.3, "mean_absolute_difference_in_changes_between_members_as_percent_of_their_mean_size": null}, "ωB97M-V against r²SCAN+rVV10": {"on_each_member's_sign": {"agree": 2, "disagree": 0}, "on_each_pair's_order": {"agree": 0, "disagree": 0, "too_close_to_tell": 1}, "mean_difference": -0.02, "mean_absolute_difference_as_percent_of_the_mean_size": 1.5, "mean_absolute_difference_in_changes_between_members_as_percent_of_their_mean_size": null}, "CCSD(T) on a cluster against r²SCAN+rVV10": {"on_each_member's_sign": {"agree": 2, "disagree": 0}, "on_each_pair's_order": {"agree": 0, "disagree": 0, "too_close_to_tell": 1}, "mean_difference": 0.05, "mean_absolute_difference_as_percent_of_the_mean_size": 2.4, "mean_absolute_difference_in_changes_between_members_as_percent_of_their_mean_size": null}, "RPBE against r²SCAN+rVV10": {"on_each_member's_sign": {"agree": 2, "disagree": 0}, "on_each_pair's_order": {"agree": 0, "disagree": 0, "too_close_to_tell": 1}, "mean_difference": -0.16, "mean_absolute_difference_as_percent_of_the_mean_size": 7.8, "mean_absolute_difference_in_changes_between_members_as_percent_of_their_mean_size": null}}}, {"quantity": "the reaction energy, in eV", "methods_and_checks": ["Plane-wave PAW DFT on slabs in the DFT code, with no zero-point terms. A learned potential proposed the structures, r²SCAN+rVV10 converged them, and any other method is a single point on those. This sort of step hasn't been checked against measurements. Where 17 of our saddles' energies from the gas were set against experiments, mostly for small molecules on silicon and metals, r²SCAN+rVV10 was off by 0.38 eV on average (70% of their mean size), and too low in 16. On the same structures the error was 0.30 eV (55%) in rev-vdW-DF2, 0.28 eV (51%) in RPBE. RPBE has no dispersion term, so can put a state that dispersion binds, as it does a large adsorbed molecule, far too high. The methods' agreement is therefore also counted without it. A value “on a cluster” is a hybrid's on the slab, corrected to the named method on a cluster that is cut from it, and so isn't independent of that hybrid's."], "members": [{"member": "at the two atoms of one dimer (Ge–Si₂H₅ and Ge–H)", "r²SCAN+rVV10": 2.02, "CCSD(T) on a cluster": 2.05, "HSE06-D3(BJ)": 2.04, "rev-vdW-DF2": 1.81, "RPBE": 1.71, "ωB97M-V": 1.99}, {"member": "at the two atoms of one dimer (Si–Si₂H₅ and Si–H)", "r²SCAN+rVV10": 2.06, "CCSD(T) on a cluster": 2.09, "HSE06-D3(BJ)": 2.08, "rev-vdW-DF2": 1.88, "RPBE": 1.77, "ωB97M-V": 2.01}], "agreement": {"margin": 0.03, "all methods but CCSD(T) on a cluster and RPBE": {"on_each_member's_sign": {"agree": 2, "disagree": 0}, "on_each_pair's_order": {"agree": 0, "disagree": 0, "too_close_to_tell": 1}}, "all methods": {"on_each_member's_sign": {"agree": 2, "disagree": 0}, "on_each_pair's_order": {"agree": 0, "disagree": 0, "too_close_to_tell": 1}}, "HSE06-D3(BJ) against r²SCAN+rVV10": {"on_each_member's_sign": {"agree": 2, "disagree": 0}, "on_each_pair's_order": {"agree": 1, "disagree": 0}, "mean_difference": 0.02, "mean_absolute_difference_as_percent_of_the_mean_size": 1.0, "mean_absolute_difference_in_changes_between_members_as_percent_of_their_mean_size": 0.0}, "rev-vdW-DF2 against r²SCAN+rVV10": {"on_each_member's_sign": {"agree": 2, "disagree": 0}, "on_each_pair's_order": {"agree": 1, "disagree": 0}, "mean_difference": -0.195, "mean_absolute_difference_as_percent_of_the_mean_size": 9.6, "mean_absolute_difference_in_changes_between_members_as_percent_of_their_mean_size": 75.0}, "ωB97M-V against r²SCAN+rVV10": {"on_each_member's_sign": {"agree": 2, "disagree": 0}, "on_each_pair's_order": {"agree": 0, "disagree": 0, "too_close_to_tell": 1}, "mean_difference": -0.04, "mean_absolute_difference_as_percent_of_the_mean_size": 2.0, "mean_absolute_difference_in_changes_between_members_as_percent_of_their_mean_size": 50.0}, "CCSD(T) on a cluster against r²SCAN+rVV10": {"on_each_member's_sign": {"agree": 2, "disagree": 0}, "on_each_pair's_order": {"agree": 1, "disagree": 0}, "mean_difference": 0.03, "mean_absolute_difference_as_percent_of_the_mean_size": 1.5, "mean_absolute_difference_in_changes_between_members_as_percent_of_their_mean_size": 0.0}, "RPBE against r²SCAN+rVV10": {"on_each_member's_sign": {"agree": 2, "disagree": 0}, "on_each_pair's_order": {"agree": 1, "disagree": 0}, "mean_difference": -0.3, "mean_absolute_difference_as_percent_of_the_mean_size": 14.7, "mean_absolute_difference_in_changes_between_members_as_percent_of_their_mean_size": 50.0}}}]}